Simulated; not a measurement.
{"formula": "Dy2GeI2", "space_group": "P-3m1", "property": "effective masses", "method": {"name": "r²SCAN+rVV10 without spin–orbit coupling or phonons, as the bare bands' conductivity masses, averaged over each edge's carriers at 300 K", "program": "Our DFT code and BoltzTraP2 26.3.1", "known_error": "We have no test with 4f electrons in the core, and in our tests on two lead chalcogenides, of whose gaps spin–orbit coupling takes much, masses without it were about four times the measured ones or more."}, "notes": ["A carrier's mass is the harmonic mean over directions.", "The distance to the next band is the least at one k-point, among the states within 0.1 eV of the edge.", "Real 4f levels, which are left out, can lie within the gap, and then take the place of a band edge.", "Spin–orbit coupling splits a degenerate valence top, and can make the holes' density-of-states mass lighter.", "The remaining notes are on the crystal's structure and ground state.", "Dy is calculated as trivalent, with its 4f electrons held in the core, so their moment and levels are left out. Its PAW file is pslibrary's, regenerated with an added f projector that was set by agreement with VASP.", "Dy is really divalent in salts such as its diiodide, but is held trivalent here. So this crystal may really lie above a mixture that holds Dy²⁺.", "With spin–orbit coupling a gap in r²SCAN+rVV10 is usually too narrow, so it needn't be nearer the real one than the gap without.", "The ground state's values with spin–orbit coupling are our DFT code's without it, plus the changes that VASP finds in r²SCAN, since our DFT code can't add it with our PAW files that hold 4f electrons in the core."], "caution": "Some of these results are doubtful; see the notes after them.", "structure": {"cell": {"a": 4.198, "c": 10.565}, "sites": [["Dy", "2d", "1/3", "2/3", 0.1464], ["Ge", "1a", 0, 0, 0], ["I", "2d", "1/3", "2/3", 0.6648]], "relaxed_in": "r²SCAN+rVV10", "starting_structure": "a calculated one from the Alexandria database"}, "values": {"electron_mass_mₑ": 0.31, "electron_masses_by_direction_mₑ": {"in the ab plane": 0.23, "along c": 1.3}, "electron_density_of_states_mass_mₑ": 1.1, "effective_density_of_conduction_states_at_300_K_per_cm3": 2.9e+19, "conduction_bottom_at": "M", "distance_to_the_next_conduction_band_eV": 2.56, "hole_mass_mₑ": 0.9, "hole_masses_by_direction_mₑ": {"in the ab plane": 0.62, "along c": 8.6}, "hole_density_of_states_mass_mₑ": 1.8, "effective_density_of_valence_states_at_300_K_per_cm3": 6.3e+19, "valence_top_at": "Γ", "distance_to_the_next_valence_band_eV": 0.0}, "ground_state": {"method": "r²SCAN+rVV10", "program": "our DFT code", "energy_above_hull_meV_per_atom": 0, "magnetic_order_without_4f_moments": "none"}, "notes_on_the_results": {"notes": ["Spin–orbit coupling, which is left out, takes much of r²SCAN+rVV10's gap, so the real masses may be far from these, and even several times lighter.", "Two bands meet at the valence top, to within 5 meV.", "Spin–orbit coupling, which is left out, may take much of so narrow a gap or invert it, which would make these masses false.", "The remaining notes are on the crystal's structure and ground state.", "The ground state's band edges weren't searched for again with spin–orbit coupling, so its gap with that may be too wide.", "In r²SCAN+rVV10, a gap as narrow as this crystal's is often half the real one, or less."]}, "run_times": {"this_property": ["Our DFT code, r²SCAN+rVV10 single point with band energies, 2 runs (5 atoms, 144 k-points): 14 s (bands at 50 k-points) and 14 s (bands at 169 k-points) on 4 vCPUs (Intel Xeon).", "Our DFT code, r²SCAN+rVV10 single point with band energies, 4 runs (5 atoms, 144 k-points): from 12 s (bands at 255 k-points) to 15 s (bands at 320 k-points) on 16 vCPUs (Intel Xeon), summing to 52 s.", "BoltzTraP2, band interpolation and Boltzmann transport (5 atoms, 3 bands, 682 irreducible k-points): 30 s on 4 vCPUs (AMD EPYC).", "Together these used 18 vCPU-minutes."]}}